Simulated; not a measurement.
{"formula": "Zr2Mo3Ir", "space_group": "P6_3/mmc", "property": "Bader charges", "method": {"name": "r²SCAN, with Bader's analysis of the density", "program": "our DFT code", "known_error": "In our tests on over 100 crystals, our DFT code's and VASP's mean charges of an element differed by 0.01 e in the median, and by about 0.3 e at most, in perchlorates, where our DFT code's match a calculation with all the electrons."}, "notes": ["A Bader charge is not an oxidation state: in a salt it's usually smaller, and in an alloy it also counts how the atoms share the space.", "Our own script averages the atoms' charges, and gives any maximum of the density on a bond between two like atoms of a non-metal or metalloid to those atoms.", "Electrons between the atoms, as in an electride, count as an atom's unless the density has a maximum there.", "The values leave out spin–orbit coupling."], "structure": {"cell": {"a": 5.214, "c": 9.043}, "sites": [["Zr", "4f", "1/3", "2/3", 0.0592], ["Mo", "6h", 0.8292, 0.6584, 0.25], ["Ir", "2a", 0, 0, 0]], "relaxed_in": "r²SCAN", "starting_structure": "a calculated one, made by putting other elements into a structure from the Materials Project or the Crystallography Open Database and relaxing it with the learned potential PET-OMat"}, "values": {"mean_charges_e": {"Zr": 1.53, "Mo": -0.35, "Ir": -1.99}, "mean_basin_volumes_Å3": {"Zr": 14.3, "Mo": 18.2, "Ir": 23.3}}, "ground_state": {"method": "r²SCAN", "program": "our DFT code", "energy_above_hull_meV_per_atom": 26, "magnetic_order": "none"}, "run_times": {"this_property": ["Our DFT code, r²SCAN single point with Bader charges (12 atoms, 600 k-points): 63 s on 4 vCPUs (Intel Xeon)."]}}